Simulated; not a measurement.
{"formula": "C5H7Cl4N2Sb", "space_group": "P2_1/c", "property": "Bader charges", "method": {"name": "r²SCAN+rVV10, with Bader's analysis of the density", "program": "our DFT code", "known_error": "In our tests on over 100 crystals, our DFT code's and VASP's mean charges of an element differed by 0.01 e in the median, and by about 0.3 e at most, in perchlorates, where our DFT code's match a calculation with all the electrons."}, "notes": ["Sites are numbered by element in the order of the structure's list, and are given only where an element's atoms differ by 0.05 e or more.", "A Bader charge is not an oxidation state: in a salt it's usually smaller, and in an alloy it also counts how the atoms share the space.", "Our own script averages the atoms' charges, and gives any maximum of the density on a bond between two like atoms of a non-metal or metalloid to those atoms.", "The values leave out spin–orbit coupling.", "The remaining notes are on the crystal's structure and ground state.", "In a crystal of molecules, the gap in r²SCAN+rVV10 was typically 35 to 45% narrower than by G₀W₀ in our tests.", "With spin–orbit coupling a gap in r²SCAN+rVV10 is usually too narrow, so it needn't be nearer the real one than the gap without."], "caution": "The crystal's structure or ground state is in some doubt; see the notes after the results.", "values": {"mean_charges_e": {"Sb": 1.67, "C": 0.31, "N": -1.33, "H": 0.28, "Cl": -0.63}, "charges_of_unlike_sites_e": {"C1": 0.59, "C2": 0.02, "C3": 0.04, "C4": 0.45, "C5": 0.46, "N1": -1.29, "N2": -1.37, "H1": 0.47, "H2": 0.47, "H3": 0.11, "H4": 0.1, "H5": 0.15, "H6": 0.14, "H7": 0.49, "Cl1": -0.68, "Cl2": -0.58, "Cl3": -0.59, "Cl4": -0.65}, "mean_basin_volumes_Å3": {"Sb": 21.5, "C": 10.2, "N": 15.2, "H": 4.8, "Cl": 31.8}}, "structure": {"cell": {"a": 7.853, "b": 12.382, "c": 10.874, "beta": 93.84}, "sites": [["Sb", "4e", 0.2461, 0.0687, 0.4869], ["C", "4e", 0.1873, 0.6122, 0.5765], ["C", "4e", 0.1978, 0.4995, 0.5552], ["C", "4e", 0.2705, 0.6815, 0.4961], ["C", "4e", 0.2812, 0.0378, 0.9575], ["C", "4e", 0.3532, 0.6392, 0.401], ["N", "4e", 0.1019, 0.6514, 0.6685], ["N", "4e", 0.3573, 0.5314, 0.3825], ["H", "4e", 0.0435, 0.6013, 0.7258], ["H", "4e", 0.086, 0.7319, 0.6788], ["H", "4e", 0.1388, 0.0573, 0.1149], ["H", "4e", 0.2691, 0.7319, 0.0093], ["H", "4e", 0.2907, 0.1228, 0.9356], ["H", "4e", 0.4189, 0.6887, 0.3374], ["H", "4e", 0.4156, 0.5013, 0.3085], ["Cl", "4e", 0.0354, 0.5693, 0.17], ["Cl", "4e", 0.115, 0.2149, 0.5901], ["Cl", "4e", 0.3783, 0.189, 0.3484], ["Cl", "4e", 0.4911, 0.5917, 0.8528]], "relaxed_in": "r²SCAN+rVV10", "starting_structure": "a measured one from the Crystallography Open Database"}, "ground_state": {"method": "r²SCAN+rVV10", "program": "our DFT code", "energy_above_hull_meV_per_atom": 129, "magnetic_order": "none"}, "notes_on_the_results": {"notes": ["The remaining notes are on the crystal's structure and ground state.", "The ground state's band edges weren't searched for again with spin–orbit coupling, so its gap with that may be too wide."]}, "run_times": {"this_property": ["Our DFT code, r²SCAN+rVV10 single point with Bader charges (76 atoms, 45 k-points): 74 s on 16 vCPUs (Intel Xeon)."]}}